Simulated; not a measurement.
{"formula": "InTe5", "space_group": "Cm", "property": "surface energy and work function", "of": {"face": "(1 0 0)", "terminations": ["Te, with In at 1.21 Å beneath it as cut", "Te, with Te at 1.03 Å beneath it as cut"]}, "method": {"name": "r²SCAN+rVV10 on a slab", "program": "dft", "known_error": "In our r²SCAN tests, work functions were 0.2 eV too low on average and up to 0.7 (37 faces of 16 crystals), and five elements' mean surface energies within 21% of measurement; compounds' are untested."}, "notes": ["The surface stress is rough: in our test on one face of a metal, it went from 0.8 to 1.9 N/m with the mesh and the thickness.", "The cut isn't flat, but goes round some atoms.", "The slab's two sides differ, so its energy and stress are their means, and any pair of numbers is in the order of the terminations.", "The slab is bare and stoichiometric. A learned potential (PET-OMat) chose its cut and starting positions, from which r²SCAN+rVV10 relaxed it, with its middle held. A reconstruction may have been missed, and no other thickness was tried.", "The values leave out spin–orbit coupling."], "caution": "Some of these results are doubtful; see the notes after them.", "structure": {"cell": {"a": 7.646, "b": 4.275, "c": 11.483, "beta": 91.01}, "sites": [["In", "2a", 0, 0, 0], ["Te", "2a", 0.0676, 0, 0.4991], ["Te", "2a", 0.3209, 0, 0.8567], ["Te", "2a", 0.3675, 0, 0.3366], ["Te", "2a", 0.6576, 0, 0.1462], ["Te", "2a", 0.7026, 0, 0.6614]], "relaxed_in": "r²SCAN+rVV10", "starting_structure": "a calculated one from the Alexandria database", "slab": {"atoms": 24, "thickness_A": 15.3, "surface_cell": {"a": 4.28, "b": 11.48, "gamma": 90.0}}}, "values": {"mean_surface_energy_J_per_m2": 0.35, "work_function_eV": [4.79, 4.98], "mean_tensile_surface_stress_averaged_over_directions_N_per_m": 0.6, "outer_atoms_move_out_from_slab_middle_A": [{"Te": -0.2}, {"Te": -0.41}]}, "ground_state": {"method": "r²SCAN+rVV10", "program": "dft", "energy_above_hull_meV_per_atom": 97, "magnetic_order": "none"}, "notes_on_the_results": {"notes": ["The atoms of so soft a crystal can stay where the learned potential left them, with forces under the limit, so the outer atoms' moves are unsure.", "The cut breaks 6.1 Te–Te (3.21 to 3.38 Å) and 4.1 In–Te (2.98 to 3.13 Å) bonds per nm², besides 4.1 Te–Te (3.44 Å) contacts, for the two new faces together.", "Another cut of this face gives 0.34 J/m², as the mean of its two sides.", "The remaining notes are on the crystal's structure and ground state.", "The crystal's relaxation moved far from the starting structure."]}, "run_times": {"this_property": ["The learned potential PET-OMat, first guess at the structure, which DFT may not use (6 atoms): 11 s on 4 vCPUs (AMD EPYC).", "The learned potential PET-OMat, screening and relaxations of candidate slabs, 3 runs (at most 112 atoms): from 29 s (1 face) to 4.9 min (15 faces) on 16 vCPUs (AMD EPYC), summing to 7.4 min.", "r²SCAN+rVV10 relaxation in a fixed cell, 5 runs (cell with vacuum): from 90 s (12 atoms, 45 k-points, 11 steps) to 9.9 min (60 atoms, 18 k-points, 13 steps) on 16 vCPUs, summing to 21 min.", "r²SCAN+rVV10 relaxation in a fixed cell (6 atoms, 81 k-points, cell with vacuum, 6 steps): 69 s on 4 vCPUs (AMD EPYC 7R32).", "r²SCAN+rVV10 single point, 7 runs: from 36 s (6 atoms, 1,105 k-points) to 3.8 min (60 atoms, 26 k-points, cell with vacuum) on 16 vCPUs, summing to 10 min.", "r²SCAN+rVV10 single point, 4 runs: from 36 s (6 atoms, 169 k-points, cell with vacuum) to 3.3 min (12 atoms, 546 k-points) on 4 vCPUs, summing to 6.4 min.", "Together these used 11 vCPU-hours.", "These runs were for 6 cuts of its faces together."]}}